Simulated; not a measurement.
{"formula": "CoPtAsO6", "space_group": "P-31c", "property": "band gap", "method": {"name": "HSE06, without phonons or spin–orbit coupling", "program": "The DFT code, with its own PAW data", "known_error": "In our tests on 44 magnetic insulators of 3d metals, HSE06 missed the measured gap, mostly an edge of absorption, by 0.7 eV on average, and was usually too wide."}, "notes": ["HSE06 with spin–orbit coupling isn't set up here for magnets.", "Spin–orbit coupling, which is left out, may change this gap.", "The remaining notes are on the crystal's structure and ground state.", "r²SCAN+U can choose the wrong magnetic order, or give one to a crystal that really has none."], "caution": "Some of these results are doubtful; see the notes after them.", "values": {"band_gap_eV": 0.96, "gap_type": null, "least_direct_gap_eV": null, "band_gap_with_spin_orbit_eV": null, "sizes_of_the_largest_moments_within_atomic_spheres_μB": {"Co": 3.2, "O": 0.12}}, "structure": {"cell": {"a": 4.987, "c": 8.626}, "sites": [["Co", "2b", 0, 0, 0], ["Pt", "2c", "1/3", "2/3", 0.25], ["As", "2d", "2/3", "1/3", 0.25], ["O", "12i", 0.021, 0.3615, 0.6329]], "relaxed_in": "r²SCAN+U (U = 2.3 eV on Co)", "starting_structure": "a calculated one from the Alexandria database"}, "ground_state": {"method": "r²SCAN+U", "program": "dft", "energy_above_hull_meV_per_atom": 41, "band_gap_eV": 0.0, "band_gap_with_spin_orbit_eV": 0.0, "magnetic_order": "ferromagnetic", "kind_of_order_is_decided_in_this_method": false}, "notes_on_the_results": {"notes": ["By itself the majority spin has a gap of 4.25 eV, and the minority spin one of 0.96.", "The band edges were sought over the whole zone, but the least direct gap wasn't.", "HSE06's state is the lowest that the DFT code found in a search among other orbitals, spin states and valences, in the ground state's cell and magnetic order.", "It lies 12 meV per atom below the state that HSE06 reaches without a search, which has no gap.", "Its electrons have less symmetry than the structure, which wasn't relaxed in that state.", "A distortion would probably widen the gap.", "The search can miss a lower state, and doesn't try orders of the charges or orbitals that need a larger cell.", "The gap is from a k-mesh of 96 points, and changes by under 1% on one of 288.", "HSE06 can hold up moments and open a false gap in a compound of a 4d or 5d metal that is really a metal, as many ruthenates and molybdates are.", "The structure was relaxed as a metal's, since r²SCAN+U leaves it no gap.", "The remaining notes are on the crystal's structure and ground state.", "The magnetic order is undecided, since the lowest states are too close to rank with confidence.", "The Co ions lie on a symmetry axis and, by a rough count from the net moment, may have their d level partly filled. Uniform strains that split it led to no clearly lower state, but no run started from a Jahn–Teller distortion that alternates from ion to ion. So r²SCAN+U could have missed a gap that needs such a distortion, or an order of the orbitals or charges.", "The crystal comes out as a metal with its U, which suits insulators: a U favours moments, and an order of charges or orbitals that would open a gap can be missed.", "Spin–orbit coupling takes the ground state's density of states at the Fermi level from 0.35 to 0.42 per eV per atom."]}, "run_times": {"this_property": ["HSE06 single point (18 atoms, 96 k-points, spin-polarised): 2.5 min on 16 vCPUs (Intel Xeon).", "HSE06 search for a lower state of the electrons (18 atoms, 96 k-points, spin-polarised): 46 min on 16 vCPUs (Intel Xeon).", "HSE06 single point with a search for the band edges (18 atoms, 96 k-points, spin-polarised): 73 s on 16 vCPUs (Intel Xeon).", "HSE06 single point with a search for the band edges, on a denser k-mesh (18 atoms, 288 k-points, spin-polarised): 4.9 min on 16 vCPUs (Intel Xeon).", "Together these used 15 vCPU-hours."]}}